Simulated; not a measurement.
{"formula": "LaMgReO6", "space_group": "P312", "property": "refractive index and optical absorption", "method": {"name": "r²SCAN by independent particles, moved to HSE06's gap, without excitons, local fields, phonons or spin–orbit coupling", "program": "dft", "known_error": "In our tests on 54 crystals with direct gaps over 1.2 eV, it missed the refractive index measured below the gap by 3% on average, while Abbe numbers were about a quarter too high, and absorption near the edge was often only half the measured."}, "notes": ["If p, d or f levels of Re form a band edge, spin–orbit coupling mixes them, which can brighten a weak or forbidden transition, though not one that parity forbids, and can shrink the spread between polarisations. r²SCAN misplaces the f levels of La, so the transitions from or to them are unreliable.", "The onsets share the error of HSE06's gap. In our tests on 25 oxides of early transition metals to which it gave 2 to 4 eV, HSE06 missed the measured gap, mostly an edge of absorption, by 0.4 eV on average, and was usually too wide.", "Coordinates of k are in the reciprocal axes of the conventional cell.", "The remaining notes are on the crystal's structure and ground state.", "The gap in r²SCAN is typically 20 to 30% too narrow, by our tests."], "caution": "Some of these results are doubtful; see the notes after them.", "structure": {"cell": {"a": 5.2, "c": 5.117}, "sites": [["La", "1a", 0, 0, 0], ["Mg", "1d", "1/3", "2/3", 0.5], ["Re", "1f", "2/3", "1/3", 0.5], ["O", "6l", 0.3843, 0.0258, 0.7092]], "relaxed_in": "r²SCAN", "starting_structure": "a calculated one from the Alexandria database"}, "values": {"refractive_index_at_long_wavelengths": 2.21, "electronic_permittivity": 4.9, "refractive_index_at_589_nm": 2.33, "refractive_index_at_589_nm_by_polarisation": {"across c": 2.32, "along c": 2.35}, "birefringence_at_long_wavelengths": 0.023, "birefringence_at_589_nm": 0.034, "abbe_number": 14, "onset_of_direct_absorption_at_1_per_μm_eV": 3.7, "onset_above_band_gap_eV": 0.29, "onset_of_direct_absorption_at_10_per_μm_eV": 3.95, "direct_absorption_at_589_nm_per_μm": 0, "efficiency_of_an_ideal_solar_cell_0.5_μm_thick_by_direct_absorption_percent": 0.6}, "ground_state": {"method": "r²SCAN", "program": "dft", "energy_above_hull_meV_per_atom": 29, "magnetic_order": "none"}, "notes_on_the_results": {"notes": ["Every transition is moved up by 0.98 eV, which makes the least direct gap 3.53 eV, as in HSE06. The band gap in HSE06 is 3.40 eV, and without phonons nothing is absorbed between the two.", "The transition across r²SCAN's least direct gap, at a point near k = (0.05, 0.02, 0), is forbidden or nearly so: its Kane energy 2|p|²/m is under 0.01 eV. The first transition at that point whose mean Kane energy is 1 eV or more lies 0.44 eV higher.", "Some polarisation reaches 1 per μm at 3.64 eV, and at 3.81 eV all of them do, a spread of 0.18 eV. By axis, it is first reached at 3.81 eV across c and 3.64 eV along c.", "Up to 11 eV, the mean ε₂, smoothed by 0.1 eV, has a peak of 12 at 4.8 eV.", "Spin–orbit coupling, which is left out, narrows the least direct gap by 0.10 eV, and may move the onsets by as much."]}, "run_times": {"this_property": ["HSE06 single point with band energies (9 atoms, 96 k-points, bands at 3 k-points): 33 s on 16 vCPUs (Intel Xeon).", "r²SCAN single point with independent-particle optics (9 atoms, 150 k-points, 80 bands, k·p interpolation between the k-points): 24 s on 4 vCPUs (Intel Xeon).", "r²SCAN single point with independent-particle optics (9 atoms, 150 k-points, 1 k-point for the optics, 32 empty bands): 19 s on 4 vCPUs (Intel Xeon).", "Together these used 12 vCPU-minutes."]}}